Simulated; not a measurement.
{"material": "PtSSe (Se–Pt–S from the bottom) on ZrS₂, antiparallel", "series": ["One layer on ZrS₂, antiparallel, on a common lattice: the upper layer changes", "PtSSe (Se–Pt–S from the bottom) on one layer, antiparallel, on a common lattice: the lower layer changes"], "method": "Plane-wave PAW DFT in VASP, with static nuclei and a dipole correction, for a free-standing stack. It's relaxed in r²SCAN+rVV10 at 400 eV and 12×12 k-points, and again in each of rev-vdW-DF2, optB86b-vdW and LDA, on that method's own lattice. The layers are strained to one lattice, at which their tensions cancel, so there is no moiré. HSE06-D3(BJ) gives single points on the r²SCAN+rVV10 structures, at 350 eV and 9×9 k-points. Levels are generalised Kohn–Sham ones, on the mesh and the lines of symmetry, or for HSE06 on its mesh and at the main method's edges and valleys. Spin–orbit coupling is left out unless it's named, and starts with spin were tried in r²SCAN+rVV10. Each layer's type of structure is assumed, and it may never have been made in that form. The whole upper layer is shifted along the cell's long diagonal, and at each shift only its mean place in the plane is held. Each stacking keeps its symmetry, which in the hollows is threefold. Barriers and stresses are read from a Fourier series through those energies and slopes. Real bilayers switch by moving their walls, so the barrier gives no coercive field. The FFT grids are set by hand, so that compared runs share them, and VASP warns wherever one is under its accurate size.", "definitions": "In the eclipsed stacking the facing anions lie over each other, and the hollow ones are a third and two thirds of the cell's long diagonal from it. A stacking's letters are its planes' sites from the bottom, with capitals for the anions and a space between layers. Two layers are parallel if the sites run the same way from the first plane of each to its second. The binding energy is against the layers alone on the same lattice, per area of one interface, and a spacing is between the facing planes of atoms. The potential's step is the electrostatic potential in the vacuum above less that below, and so is positive where the dipole points up. An electron's vacuum level is that much higher below than above. The polarisation is the dipole per area, which is ε₀ times the step. The moved electrons are those that cross the middle of a gap as the layers are put together.", "known_errors": ["Against measurements, r²SCAN+rVV10's mean absolute error, as a share of their mean, is 16% for the steps of BN's and four dichalcogenides' parallel stacks of 2 to 6 layers (chiefly Wang et al., arXiv:2108.07659, and Cao et al., arXiv:2407.20303; 14 values, mostly too low; 18% in changes between like cases, with 13 of 16 the right way; mark met); 2.8% for a BN bilayer's steps up to 1.7 GPa (arXiv:2609.30491; 5 values, mostly too high; 13% in changes between like cases, with 10 of 10 the right way; mark met); 6% for the splittings at K between the layers of WSe₂ (2 values; 36% in changes between like cases, with 1 of 1 the right way; mark met); 7% for bilayers' shear modes (10 values, mostly too low; 29% in changes between like cases, with 4 of 4 the right way; mark met); 6% for their breathing modes (7 values, mostly too low; 48% in changes between like cases, with 5 of 5 the right way; mark met); 51% for a shear wall's width in WS₂ (Weston et al., arXiv:1911.12664, who don't define it; 1 value, too high; mark missed); 0.3% for hexagonal layers' lattice constants, against their bulk crystals' (11 values, mostly too high; 2.2% in changes between like cases, with 53 of 53 the right way; mark met); 1.6% for the distances between layers' middles, against their bulk crystals' (13 values, mostly too high; 3.4% in changes between like cases, with 67 of 67 the right way; mark met). The marks are our own, and were set beforehand.", "Barriers and binding energies weren't checked against measurements. In an early sample of these bilayers, the bridge's energy differs from the RPA's by 6% (40 cases, and 30% at worst) in r²SCAN+rVV10, and by 77% (40 cases, mostly above, and 124% at worst) in HSE06-D3(BJ). Neither the RPA nor HSE06-D3(BJ) has its own spacings, on which that energy depends steeply.", "The LDA has no long-range dispersion. Its binding energies in an early sample of bilayers differ from r²SCAN+rVV10's by 34% (144 cases, mostly below, and 50% at worst).", "In an early sample, Quantum ESPRESSO differs from VASP by 7% (47 cases, mostly below, and at worst −9.9 against +1.9 mV) in the step, and 11% (56 cases, mostly below, and 18% at worst) in the bridge's energy. Each such percentage is the sum of the differences' sizes over the sum of the values'. A later case can differ by more than the sample's worst.", "A Janus layer's own step differs between the codes through Quantum ESPRESSO's potentials, which were made for PBE. In one MoSSe layer its step is 11% under VASP's with PseudoDojo's and 5% over with SG15's, while harder potentials move VASP's by under 2%.", "Band edges and gaps weren't checked against measurements. These methods' gaps, HSE06's included, are usually under a free layer's quasiparticle gap."], "doubts": ["Some of these results are doubtful; see the notes after them."], "layers_from_the_bottom": [{"layer": "ZrS₂", "structure": "octahedral (T)", "r²SCAN+rVV10": {"own_lattice_constant_A": 3.677, "strain_percent": -1.01, "size_of_its_own_step_V": 0.0}}, {"layer": "PtSSe (Se–Pt–S from the bottom)", "structure": "octahedral (T)", "r²SCAN+rVV10": {"own_lattice_constant_A": 3.607, "strain_percent": 0.92, "size_of_its_own_step_V": 0.736}}], "symmetry": "The two hollow stackings aren't related by symmetry, so they can differ in energy, and their dipoles needn't be opposite.", "lattice_constant_A": {"r²SCAN+rVV10": 3.64, "rev-vdW-DF2": 3.643, "optB86b-vdW": 3.639, "LDA": 3.601}, "binding_energy_in_the_lower_hollow_meV_per_A2": {"r²SCAN+rVV10": 18.08, "LDA": 13.13}, "stackings": {"first hollow": {"sites": "AbC AcB", "spacing_A": {"r²SCAN+rVV10": 3.084, "rev-vdW-DF2": 2.989, "optB86b-vdW": 2.997, "LDA": 2.852}, "potential's_step_mV": {"r²SCAN+rVV10": -689.4, "rev-vdW-DF2": -660.3, "optB86b-vdW": -658.4, "LDA": -612.0, "HSE06-D3(BJ)": -762.7}, "upward_force_left_on_the_upper_layer_eV_per_A_per_cell": {"HSE06-D3(BJ)": -0.127}, "electrons_moved_up_1e12_per_cm2": {"r²SCAN+rVV10": [-1.67]}, "shear_mode_of_rigid_layers_per_cm": {"r²SCAN+rVV10": 17.2, "rev-vdW-DF2": 17.4, "optB86b-vdW": 17.3, "LDA": 18.4}, "breathing_mode_of_rigid_layers_per_cm": {"r²SCAN+rVV10": 34.0, "rev-vdW-DF2": 35.5, "optB86b-vdW": 35.0, "LDA": 38.4}, "gap_eV": {"r²SCAN+rVV10": 0.624, "LDA": 0.315, "HSE06": 1.044}, "valence_and_conduction_edges_against_the_vacuum_above_eV": {"r²SCAN+rVV10": [-6.667, -6.043], "LDA": [-6.519, -6.203], "HSE06": [-6.971, -5.927]}, "their_places": {"r²SCAN+rVV10": ["0.41 of the way from Γ to K, with 1% and 99% on the layers from the bottom", "M, with 99% and 1% on the layers from the bottom"], "rev-vdW-DF2 with spin–orbit coupling": ["0.41 of the way from Γ to K, with 1% and 99% on the layers from the bottom", "M, with 99% and 1% on the layers from the bottom"], "HSE06": ["0.41 of the way from Γ to K, with 2% and 98% on the layers from the bottom", "M, with 99% and 1% on the layers from the bottom"]}}, "second hollow": {"sites": "AbC BaC", "energy_over_the_first_hollow_meV_per_cell": {"r²SCAN+rVV10": 17.33, "optB86b-vdW": 18.35, "LDA": 26.97, "HSE06-D3(BJ)": 20.83}, "spacing_A": {"r²SCAN+rVV10": 3.151, "rev-vdW-DF2": 3.059, "optB86b-vdW": 3.065, "LDA": 2.925}, "potential's_step_mV": {"r²SCAN+rVV10": -795.5, "rev-vdW-DF2": -782.2, "optB86b-vdW": -778.0, "LDA": -765.2, "HSE06-D3(BJ)": -859.4}, "upward_force_left_on_the_upper_layer_eV_per_A_per_cell": {"HSE06-D3(BJ)": -0.124}, "electrons_moved_up_1e12_per_cm2": {"r²SCAN+rVV10": [1.34]}, "shear_mode_of_rigid_layers_per_cm": {"r²SCAN+rVV10": 13.0, "rev-vdW-DF2": 12.8, "optB86b-vdW": 12.8, "LDA": 11.9}, "breathing_mode_of_rigid_layers_per_cm": {"r²SCAN+rVV10": 31.0, "rev-vdW-DF2": 31.5, "optB86b-vdW": 31.4, "LDA": 32.3}, "gap_eV": {"r²SCAN+rVV10": 0.512, "LDA": 0.15, "HSE06": 0.939}, "valence_and_conduction_edges_against_the_vacuum_above_eV": {"r²SCAN+rVV10": [-6.658, -6.146], "LDA": [-6.502, -6.352], "HSE06": [-6.961, -6.022]}, "their_places": {"r²SCAN+rVV10": ["0.41 of the way from Γ to K, with 2% and 98% on the layers from the bottom", "M, with 99% and 1% on the layers from the bottom"], "rev-vdW-DF2 with spin–orbit coupling": ["0.41 of the way from Γ to K, with 1% and 99% on the layers from the bottom", "M, with 99% and 1% on the layers from the bottom"], "HSE06": ["0.41 of the way from Γ to K, with 2% and 98% on the layers from the bottom", "M, with 99% and 1% on the layers from the bottom"]}}, "bridge": {"sites": "midway between the hollows", "energy_over_the_first_hollow_meV_per_cell": {"r²SCAN+rVV10": 21.8, "LDA": 26.09, "HSE06-D3(BJ)": 32.47}, "spacing_A": {"r²SCAN+rVV10": 3.206, "LDA": 2.979}, "potential's_step_mV": {"r²SCAN+rVV10": -696.5, "LDA": -608.0, "HSE06-D3(BJ)": -773.7}, "upward_force_left_on_the_upper_layer_eV_per_A_per_cell": {"HSE06-D3(BJ)": -0.12}}, "eclipsed": {"sites": "AbC CbA", "energy_over_the_first_hollow_meV_per_cell": {"r²SCAN+rVV10": 76.4, "optB86b-vdW": 76.43, "LDA": 71.87, "HSE06-D3(BJ)": 126.23}, "spacing_A": {"r²SCAN+rVV10": 3.664, "rev-vdW-DF2": 3.556, "optB86b-vdW": 3.556, "LDA": 3.447}, "potential's_step_mV": {"r²SCAN+rVV10": -537.3, "rev-vdW-DF2": -454.3, "optB86b-vdW": -457.9, "LDA": -335.5, "HSE06-D3(BJ)": -632.8}, "upward_force_left_on_the_upper_layer_eV_per_A_per_cell": {"HSE06-D3(BJ)": -0.103}}}, "sliding_between_the_hollows": {"change_in_the_step_from_the_first_to_the_second_mV": {"r²SCAN+rVV10": -106.1, "rev-vdW-DF2": -121.9, "optB86b-vdW": -119.6, "LDA": -153.3, "HSE06-D3(BJ)": -96.7}, "half_the_change_in_polarisation_pC_per_m": {"r²SCAN+rVV10": 0.47, "rev-vdW-DF2": 0.54, "optB86b-vdW": 0.529, "LDA": 0.679, "HSE06-D3(BJ)": 0.428}, "methods_agree_on_that_change's_sign": "yes", "methods_agree_on_the_lower_hollow": "yes", "barrier_from_the_lower_hollow_meV_per_cell": {"r²SCAN+rVV10": 23.24, "LDA": 29.96}, "barrier_from_the_lower_hollow_meV_per_A2": {"r²SCAN+rVV10": 2.026, "LDA": 2.667}, "barrier_from_the_higher_hollow_meV_per_cell": {"r²SCAN+rVV10": 5.91, "LDA": 2.98}, "largest_shear_stress_out_of_the_lower_hollow_MPa": {"r²SCAN+rVV10": 403.0, "optB86b-vdW": 406.0, "LDA": 481.0}}, "r²SCAN+rVV10_along_the_long_diagonal": {"shift_from_the_eclipsed_stacking_A": [0.0, 1.051, 2.101, 2.627, 3.152, 3.677, 4.203, 5.253], "energy_meV_per_cell": [76.4, 48.09, 0.0, 10.27, 21.8, 21.87, 17.33, 51.49], "spacing_A": [3.664, 3.414, 3.084, 3.14, 3.206, 3.192, 3.151, 3.434], "potential's_step_mV": [-537.3, -586.4, -689.4, -679.7, -696.5, -751.3, -795.5, -612.0]}, "r²SCAN+rVV10_structure_in_the_first_hollow": {"cell_A": [[3.152, -1.8198, 0.0], [3.152, 1.8198, 0.0], [0.0, 0.0, 23.0]], "fractional_positions": {"S": "0.0000 0.0000 0.3142; 0.6667 0.6667 0.4412; 0.3333 0.3333 0.6858", "Zr": "0.3333 0.3333 0.3776", "Se": "0.0000 0.0000 0.5753", "Pt": "0.6667 0.6667 0.6332"}}, "notes_on_the_results": {"doubts": ["In rev-vdW-DF2 with spin–orbit coupling the gap in the second hollow is under 0.15 eV, or closed (bands that overlap can show as a negative gap, or as a small positive one). So small a gap is rough, since the k-mesh and the smearing can move it by a few hundredths of an eV or more."]}, "run_times": ["r²SCAN+rVV10 relaxation in VASP, 15 runs (3 to 6 atoms): 56 to 437 s each on 8 vCPUs (AMD EPYC, Intel Xeon).", "r²SCAN+rVV10 relaxation in VASP, 6 runs (6 atoms): 325 to 460 s each on 16 vCPUs (AMD EPYC, Intel Xeon).", "r²SCAN+rVV10 single point and bands in VASP, 2 runs (6 atoms): 138 to 151 s each on 16 vCPUs (AMD EPYC, Intel Xeon).", "r²SCAN+rVV10 single points in VASP, 2 runs (6 atoms): 630 to 681 s each on 8 vCPUs (AMD EPYC).", "rev-vdW-DF2 relaxation in VASP, 18 runs (3 to 6 atoms): 25 to 492 s each on 8 vCPUs (AMD EPYC, Intel Xeon).", "rev-vdW-DF2 single point and bands in VASP, 2 runs (6 atoms): 120 to 125 s each on 8 vCPUs (AMD EPYC).", "rev-vdW-DF2 single point and bands with spin–orbit coupling in VASP, 2 runs (6 atoms): 402 to 742 s each on 16 vCPUs (AMD EPYC).", "rev-vdW-DF2 single points in VASP, 2 runs (6 atoms): 395 to 423 s each on 8 vCPUs (AMD EPYC).", "optB86b-vdW relaxation in VASP, 18 runs (3 to 6 atoms): 36 to 724 s each on 8 vCPUs (AMD EPYC, Intel Xeon).", "optB86b-vdW single point and bands in VASP, 2 runs (6 atoms): 141 to 234 s each on 8 vCPUs (AMD EPYC, Intel Xeon).", "optB86b-vdW single points in VASP, 2 runs (6 atoms): 255 to 292 s each on 8 vCPUs (AMD EPYC, Intel Xeon).", "LDA relaxation in VASP, 18 runs (3 to 6 atoms): 21 to 909 s each on 8 vCPUs (AMD EPYC, Intel Xeon).", "LDA single point and bands in VASP, 2 runs (6 atoms): 67 to 365 s each on 8 vCPUs (AMD EPYC, Intel Xeon).", "LDA single points in VASP, 2 runs (6 atoms): 217 to 254 s each on 8 vCPUs (AMD EPYC).", "HSE06-D3(BJ) single point in VASP, 4 runs (6 atoms): 1,034 to 3,508 s each on 32 vCPUs (AMD EPYC).", "r²SCAN+rVV10 single points with spin in VASP, 2 runs (6 atoms): 616 to 618 s each on 8 vCPUs (AMD EPYC).", "r²SCAN+rVV10 single points of the layers, together and alone, in VASP, 2 runs (6 atoms): 213 to 432 s each on 8 vCPUs (AMD EPYC)."]}